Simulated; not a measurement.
{"formula": "LiAuS", "space_group": "Fddd", "property": "relaxed structure and formation energy", "method": {"name": "r²SCAN", "program": "our DFT code", "known_error": "On compounds other than oxides and halides in our tests, it missed measured formation enthalpies by 0.06 eV per atom and volumes by 1.6% on average. Its competing phases and elements may have used any of our builds. Put on one zero, their energies agreed within 0.13 meV per atom in nine of ten, but about one magnetic run in fifty ended in another state."}, "notes": ["A learned potential took the relaxation's first steps, and DFT finished it. No distortion of lower symmetry was looked for, except any that an order of spins or orbitals brings, so the crystal may be unstable against one.", "The values with spin–orbit coupling rest on a further run, with no atom moved. All the others leave it out. In our tests on six compounds, our DFT code and VASP differed by 0.01 eV per atom on average in the coupling's effect on the formation energy.", "The hull is built from a list of measured and predicted phases of these elements, in the same method. Most of those were relaxed by a learned potential and then loosely by DFT, which in a few left the potential's cell as it was.", "In our tests the cohesive energies of 22 transition metals missed by 0.4 eV per atom on average, and a compound carries its elements' errors in proportion.", "The formation energy is relative to bcc Li, fcc Au and orthorhombic S₈.", "The gap in r²SCAN is typically 20 to 30% too narrow, by our tests.", "With spin–orbit coupling a gap in r²SCAN is usually too narrow, so it needn't be nearer the real one than the gap without."], "values": {"formation_energy_eV_per_atom": -0.826, "energy_above_hull_meV_per_atom": 0, "cohesive_energy_eV_per_atom": 3.48, "band_gap_eV": 1.79, "gap_is_direct": true, "least_direct_gap_eV": 1.79, "density_g_per_cm3": 6.85, "volume_Å3_per_atom": 19.06, "magnetic_order": "none", "formation_energy_with_spin_orbit_eV_per_atom": -0.815, "band_gap_with_spin_orbit_eV": 1.47, "least_direct_gap_with_spin_orbit_eV": 1.47, "dimensions_of_bonding": 3, "is_polar": false, "nearest_neighbours_Å": {"Au–S": 2.32, "Li–S": 2.54}, "neighbours": {"Li": "4 S (2 at 2.54 and 2 at 2.56 Å) and 2 Au at 3.01 Å [LiS₄, with angles of 98, 101, 113 and 127°]", "Au": "2 S at 2.32 Å (180° apart) and 2 Li at 3.01 Å", "S": "2 Au at 2.32 Å and 4 Li (2 at 2.54 and 2 at 2.56 Å)"}, "shortest_distances_of_other_pairs_Å": {"Au–Au": 3.19, "Li–Li": 3.23}, "lowest_mixture_of_other_formulas": [{"formula": "Li3AuS2", "space_group": "Ibam", "share_of_atoms": 0.667, "formation_energy_eV_per_atom": -1.174, "structure_is_from": "the Materials Project"}, {"formula": "Au2S", "space_group": "Pn-3m", "share_of_atoms": 0.333, "formation_energy_eV_per_atom": -0.112, "structure_is_from": "the Materials Project"}], "energy_above_that_mixture_meV_per_atom": -6}, "measured": ["Measured at 153 K: a = 8.925 Å, b = 8.969 Å and c = 11.206 Å (Huang et al., Inorganic Chemistry, 2001; COD 4319429). The relaxed volume is 2.0% larger. In the measured cell, the relaxed fractional coordinates put every atom within 0.02 Å of its measured place.", "Measured: volume 18.69 Å³/atom (153 K, diffraction)."], "structure": {"origin_choice": 2, "cell": {"a": 9.052, "b": 8.986, "c": 11.246}, "sites": [["Li", "16g", 0.125, 0.125, 0.4767], ["Au", "16c", 0, 0, 0], ["S", "16f", 0.125, 0.4123, 0.125]], "relaxed_in": "r²SCAN", "before_relaxation": {"source": "a measured one from the Crystallography Open Database", "space_group": "Fddd", "origin_choice": 2, "cell": {"a": 8.925, "b": 8.969, "c": 11.206}, "sites": [["Li", "16g", 0.125, 0.125, 0.478], ["Au", "16c", 0, 0, 0], ["S", "16f", 0.125, 0.4122, 0.125]]}}, "notes_on_the_results": {"notes": ["Through its 4 S, Li shares edges with 3 Li, and corners with 6 Li (Li–S–Li 113 to 165°). That count leaves out Au.", "Learned potentials relaxed some other structures of this formula and put them higher, and DFT didn't calculate them, so one may still be lower. The nearest are in space groups I4/mmm, Cmcm and Pnma, and are estimated to lie about 50, 60 and 85 meV per atom higher.", "The relaxed crystal is itself among the listed phases, one from the Materials Project, and the Materials Project or the COD lists a sample in its space group.", "No moments survive from a start with parallel spins.", "The band gap is direct, at Γ."]}, "run_times": {"relaxation_and_ground_state": ["Our DFT code, r²SCAN single point, 3 runs (12 atoms): from 7 s (3×3×3 k-mesh) to 17 s (6×6×6 k-mesh) on 4 vCPUs (AMD EPYC), summing to 34 s.", "Our DFT code, r²SCAN relaxation (12 atoms, 36 k-points, 6 steps): 17 s on 4 vCPUs (AMD EPYC).", "Our DFT code, r²SCAN single point with band energies, 2 runs (12 atoms, 36 k-points): 6 s (bands at 4 k-points) and 18 s (bands at 71 k-points) on 4 vCPUs (AMD EPYC).", "Our DFT code, r²SCAN+SOC single point with band energies, 2 runs (12 atoms, 3×3×3 k-mesh): 8 s (bands at 8 k-points) and 13 s (with a search for the band edges over many further k-points) on 16 vCPUs.", "Together these used 11 vCPU-minutes."]}}